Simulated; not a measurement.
{"formula": "C4H10Al3FNO13P3", "space_group": "P-1", "property": "refractive index and optical absorption", "method": {"name": "r²SCAN+rVV10 by independent particles, moved to HSE06's gap, without excitons, local fields, phonons or spin–orbit coupling", "program": "dft", "known_error": "In our tests on 54 crystals with direct gaps over 1.2 eV, it missed the refractive index measured below the gap by 3% on average, while Abbe numbers were about a quarter too high, and absorption near the edge was often only half the measured."}, "notes": ["The onsets share the error of HSE06's gap. In our tests on 19 crystals other than halides to which it gave over 6 eV, HSE06 missed the measured gap, mostly an edge of absorption, by 0.65 eV on average, and was usually too narrow.", "The remaining notes are on the crystal's structure and ground state.", "The gap in r²SCAN+rVV10 is typically 20 to 30% too narrow, by our tests."], "caution": "The crystal's structure or ground state is in some doubt; see the notes after the results.", "values": {"refractive_index_at_long_wavelengths": 1.51, "electronic_permittivity": 2.27, "refractive_index_at_589_nm": 1.52, "birefringence_at_long_wavelengths": 0.004, "birefringence_at_589_nm": 0.004, "abbe_number": 87, "onset_of_direct_absorption_at_1_per_μm_eV": 7.37, "onset_above_band_gap_eV": 0.6, "onset_of_direct_absorption_at_10_per_μm_eV": 9.36, "direct_absorption_at_589_nm_per_μm": 0, "efficiency_of_an_ideal_solar_cell_0.5_μm_thick_by_direct_absorption_percent": 0.0}, "structure": {"cell": {"a": 9.072, "b": 9.18, "c": 9.276, "alpha": 85.41, "beta": 75.69, "gamma": 89.42}, "sites": [["N", "2i", 0.1489, 0.286, 0.0228], ["H", "2i", 0.0596, 0.7949, -0.0052], ["H", "2i", 0.0028, 0.3696, 0.8908], ["H", "2i", 0.0971, 0.3364, 0.1194], ["H", "2i", 0.0333, 0.153, 0.7363], ["H", "2i", 0.1149, 0.0856, 0.15], ["H", "2i", 0.2386, 0.3494, 0.9611], ["H", "2i", 0.3093, 0.9509, -0.027], ["H", "2i", 0.21, 0.2359, 0.7286], ["H", "2i", 0.2971, 0.1665, 0.1289], ["H", "2i", 0.3732, 0.1166, 0.8633], ["Al", "2i", 0.1351, 0.4334, 0.4181], ["Al", "2i", 0.3736, 0.8433, 0.4243], ["Al", "2i", 0.3893, 0.6216, 0.8463], ["C", "2i", 0.0377, 0.263, 0.931], ["C", "2i", 0.1134, 0.1747, 0.8024], ["C", "2i", 0.2098, 0.1431, 0.0715], ["C", "2i", 0.2736, 0.0586, 0.9365], ["P", "2i", 0.1676, 0.6362, 0.6509], ["P", "2i", 0.3811, 0.6208, 0.1745], ["P", "2i", 0.3741, 0.1809, 0.4062], ["O", "2i", 0.0065, 0.3627, 0.3045], ["O", "2i", 0.1631, 0.0374, 0.8553], ["O", "2i", 0.2304, 0.788, 0.5807], ["O", "2i", 0.2167, 0.6073, 0.7995], ["O", "2i", 0.234, 0.5202, 0.5453], ["O", "2i", 0.2239, 0.2578, 0.4386], ["O", "2i", 0.2698, 0.4981, 0.242], ["O", "2i", 0.353, 0.6828, 0.0248], ["O", "2i", 0.3493, 0.0248, 0.369], ["O", "2i", 0.3708, 0.7488, 0.2704], ["O", "2i", 0.4466, 0.1767, 0.5398], ["O", "2i", 0.4545, 0.4405, 0.8565], ["O", "2i", 0.4865, 0.2551, 0.269], ["F", "2i", 0.0249, 0.6087, 0.4161]], "relaxed_in": "r²SCAN+rVV10", "starting_structure": "a measured one from the Crystallography Open Database"}, "ground_state": {"method": "r²SCAN+rVV10", "program": "dft", "energy_above_hull_meV_per_atom": 83, "magnetic_order": "none"}, "notes_on_the_results": {"notes": ["Every transition is moved up by 1.25 eV, which makes the least direct gap 6.78 eV, as in HSE06. That is also its band gap, to within 0.02 eV.", "The transition across r²SCAN+rVV10's least direct gap, at Γ, is weak: its Kane energy 2|p|²/m is 0.11 eV, as a mean over polarisations. The first transition at that point whose mean Kane energy is 1 eV or more lies 2.43 eV higher.", "Direct absorption that is under 1 per μm, but can still matter in a thick piece, begins at the least direct gap of 6.78 eV.", "Some polarisation reaches 1 per μm at 7.15 eV, and at 8.12 eV all of them do, a spread of 0.98 eV. The first polarisation lies at 36° from b and the last at 31° from c, 51° apart. In between, the strongest absorption falls back to 1.6 per μm, at 7.71 eV.", "The remaining notes are on the crystal's structure and ground state.", "The crystal's relaxation moved far from the starting structure."]}, "run_times": {"this_property": ["HSE06 single point with band energies (70 atoms, 8 k-points, bands at 4 k-points): 31 s on 32 vCPUs (AMD EPYC).", "r²SCAN+rVV10 single point with independent-particle optics (70 atoms, 3×3×3 k-mesh, 327 bands, k·p interpolation between the k-points): 98 s on 16 vCPUs (AMD EPYC).", "r²SCAN+rVV10 single point with independent-particle optics (70 atoms, 3×3×3 k-mesh, 1 k-point for the optics, 126 empty bands): 47 s on 16 vCPUs (AMD EPYC).", "Together these used 55 vCPU-minutes."]}}